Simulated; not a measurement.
{"formula": "MgSc2S4", "space_group": "Pnma", "property": "spin–orbit splittings at the band edges", "method": {"name": "r²SCAN with spin–orbit coupling", "program": "dft", "known_error": "In our tests on 11 semiconductors with no atom heavier than tellurium, r²SCAN's split-off energies were typically 5% under the measured ones (in Carrier and Wei, arXiv:cond-mat/0403409), while its gaps are usually too narrow, and its spin splittings have had only one test against measurement (Sakano et al., arXiv:1205.3005)."}, "notes": ["The bands, and so the gap, were made self-consistent with spin–orbit coupling, with no atom moved.", "The crystal has an inversion, which with time reversal keeps every level twofold, so no band's spins are split.", "The remaining notes are on the crystal's structure and ground state.", "The gap in r²SCAN is typically 20 to 30% too narrow, by our tests."], "structure": {"cell": {"a": 12.757, "b": 7.43, "c": 6.304}, "sites": [["Mg", "4c", 0.0973, 0.25, 0.4222], ["Sc", "4a", 0, 0, 0], ["Sc", "4c", 0.2654, 0.25, 0.9966], ["S", "4c", 0.089, 0.25, 0.7976], ["S", "4c", 0.4249, 0.25, 0.2494], ["S", "8d", 0.1715, 0.5015, 0.2277]], "relaxed_in": "r²SCAN", "starting_structure": "a calculated one from the Alexandria database"}, "values": {"r²SCAN_gap_without_the_coupling_eV": 2.08, "r²SCAN_gap_with_the_coupling_eV": 2.07, "valence_top_at": "Γ", "conduction_bottom_at": "Γ", "valence_spin_splitting_meV": 0, "valence_spin_splitting_coefficient_α_eV_Å": 0, "conduction_spin_splitting_meV": 0, "conduction_spin_splitting_coefficient_α_eV_Å": 0}, "measured": ["Measured on Mg(ScS2)2 (Fd-3m): band gap 3.0 eV (powder, 300 K, optical)."], "ground_state": {"method": "r²SCAN", "program": "dft", "energy_above_hull_meV_per_atom": 65, "magnetic_order": "none"}, "notes_on_the_results": {"notes": ["Without the coupling, neither edge is a threefold level that lies clear of the other bands, so no split-off energy is given.", "The remaining notes are on the crystal's structure and ground state.", "The crystal lies 65 meV per atom above another structure of this formula, a measured one (COD 1536490) in space group Fd-3m."]}, "run_times": {"this_property": ["r²SCAN+SOC single point with band energies (28 atoms, 18 k-points, with a search for the band edges over many further k-points): 24 s on 16 vCPUs (Intel Xeon)."]}}